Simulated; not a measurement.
{"material": "Ti₄P₃ on AlGaN₂(10-10)", "family": "contacts to nitride semiconductors", "design": {"semiconductor": "AlGaN2", "face": "(10-10)", "contact": "Ti4P3"}, "name": "Ti₄P₃ on AlGaN₂(10-10)", "semiconductor": "AlGaN2", "semiconductor_face": "(10-10)", "contact": "Ti4P3", "contact_structure": "relaxed from COD 1539452", "contact_space_group": "I-43d", "spin": "none, so any magnetic order is left out", "terminating_element": null, "segregated_element": null, "method": "Periodic cells of alternating semiconductor and contact, each with two interfaces and its own orientation of the contact, which takes the strain. The learned potential PET-MAD chose each cell's endings and arrangement. Our DFT code then relaxed all but the semiconductor's middle in r²SCAN (PAW, 480 eV). A barrier joins r²SCAN's Fermi level to the bulk's HSE06 band edges through the electrostatic potential in that middle, with spin–orbit coupling in the valence edge. It is the named face's, and the interface energy is the mean of that face's and the opposite one's. The interface energy is against the bulk semiconductor and the strained contact, whose strain energy is the learned potential's, at the chemical potentials given, which are in the middle of any range that is left free, and against the pure element for any added atoms. That with no reservoir has each cell at the potentials that favour it least, of those that the two crystals allow with the difference between the two mixed elements held as given. A relaxation has settled once its forces are under 0.12 eV/Å and the next step promises under 0.03 eV, or once they are under 0.35 eV/Å and two steps have gained under 0.03 eV.", "check_against_measurements": {"summary": "This method failed its comparison with measurements on such contacts. Against published electron barriers of 13 contacts on GaN and AlN, it was 1.16 eV off (root mean square), though studies of n-type and p-type layers differ by more than that among themselves. Within one study, the difference between two contacts was 1.00 eV off, which is worse than the 0.42 eV of predicting none. AlGaN₂, BN, most compounds and interface energies are unchecked. That comparison came before the search was made to favour stoichiometric faces, and a rerun of most of its cases was still worse than predicting none. The calculated gaps of GaN and AlN are 3.15 and 5.61 eV, against a measured 3.43 (Liu et al., MRS Proceedings) and 6.02 (Physical Review B 82, 075208, 2010). So these values are this method's, and aren't known to be a real contact's.", "properties": {}}, "notes": ["with one cell, the barrier is that of the arrangement found, and another search could give a different one", "this face is nonpolar, but the ordered crystal's two sides differ, so the barrier is one side's, and is rough, as the potential's slope in the semiconductor's middle is followed in a straight line to the face", "every interface is clean and at 0 K; the search lets the outer 3 to 4 Å of each crystal mix, which for a reactive metal can take up most or all of the contact, as that may be only 11 Å thick", "the search is short and can miss the lowest arrangement, and the barriers have no image lowering or band bending", "the k-mesh is shifted to leave out the zone's centre, so states at a band's very edge aren't sampled; a negative barrier means that the Fermi level lies in the band, and its size is rough", "VASP supplied the band edges' small steps from the k-mesh to the true extrema, and the spin–orbit shift", "the two mixed elements' chemical potentials differ as the energies of formation of AlN and GaN do, or as nearly as the contact allows", "in choosing the cells, any more or less N than a stoichiometric face has was priced at whichever end of the semiconductor's range of chemical potentials favours it least", "AlGaN₂ is an ordered crystal, which stands for the alloy with equal parts"], "electron_barrier_eV": 1.67, "hole_barrier_eV": 2.51, "hse06_band_gap_eV": 4.18, "interface_energy_J_per_m2": 1.17, "interface_energy_with_no_reservoir_J_per_m2": 1.62, "values_are": "means over the cells", "cells_without_a_result": 0, "barrier_standard_error_eV": 0.27, "barrier_standard_error_is": "from the 0.27 eV by which such a contact's cells usually scatter", "chemical_potentials_against_the_elements_eV": {"Al": -2.6, "Ga": -0.65, "N": -0.65, "Ti": -1.1, "P": -1.47}, "cells": [{"contact_face": "(211)", "contact_strains_percent": [-2.0, -2.7], "area_angstrom2": 64.1, "formula": "Al32Ga36N69P25Ti36", "electron_barrier_eV": 1.67, "hole_barrier_eV": 2.51, "interface_energy_J_per_m2": 1.17, "rough_electron_barrier_at_the_opposite_face_eV": 1.17, "k_mesh": [4, 4, 1], "largest_force_eV_per_angstrom": 0.057, "relaxation_settled": true, "thickest_mixed_layer_angstrom": 0.2, "contact_atoms": 61, "contact_atoms_over_3.6_angstrom_from_the_semiconductors": 42, "structure_from_the_learned_potential": {"lattice_angstrom": [[6.291, 0.0, 0.0], [0.0, 10.195, 0.0], [0.756, 4.948, 37.821]], "species": ["P", "P", "Ti", "P", "P", "Ti", "P", "P", "Ti", "Ti", "Ti", "P", "Ti", "N", "Ti", "Ti", "Ga", "Ga", "N", "N", "Ga", "N", "Ga", "N", "N", "N", "Al", "N", "Al", "Al", "N", "Al", "N", "N", "N", "Ga", "N", "Ga", "Ga", "Ga", "Al", "N", "Al", "N", "Al", "N", "Al", "N", "Ga", "N", "Ga", "N", "Ga", "N", "Ga", "N", "Al", "N", "Al", "N", "Al", "N", "Al", "N", "Ga", "N", "Ga", "N", "Ga", "N", "Ga", "N", "Al", "N", "Al", "N", "Al", "N", "Al", "N", "Ga", "N", "Ga", "N", "Ga", "N", "Ga", "N", "Al", "N", "Al", "N", "Al", "N", "Al", "N", "Ga", "N", "Ga", "N", "Ga", "N", "Ga", "N", "Al", "N", "Al", "N", "Al", "N", "Al", "N", "Ga", "N", "Ga", "N", "Ga", "N", "Ga", "N", "Al", "Al", "Al", "Al", "N", "N", "N", "N", "N", "N", "N", "N", "Ga", "Ga", "Ga", "Ga", "Al", "Al", "Al", "Al", "N", "N", "N", "N", "N", "N", "Ga", "Ga", "N", "N", "Ga", "Ga", "Ti", "Ti", "Ti", "Ti", "P", "P", "Ti", "Ti", "P", "P", "P", "P", "Ti", "Ti", "Ti", "Ti", "Ti", "Ti", "P", "P", "Ti", "Ti", "P", "P", "P", "P", "Ti", "Ti", "Ti", "Ti", "Ti", "Ti", "P", "P", "Ti", "Ti", "P", "P", "P", "P", "Ti", "Ti", "Ti", "Ti", "Ti", "Ti"], "cartesian_positions_angstrom": [[5.07, 7.617, -14.828], [1.973, 3.651, -14.783], [0.713, 8.902, -14.002], [6.071, 1.099, -13.884], [2.948, 10.235, -13.8], [3.829, 2.436, -13.707], [5.188, 4.515, -13.476], [2.055, 6.718, -13.477], [3.833, 8.217, -12.908], [0.684, 3.057, -12.877], [3.216, 5.011, -11.733], [6.205, 8.277, -11.738], [0.099, 5.725, -11.591], [3.048, 2.932, -11.608], [6.205, 0.507, -11.477], [3.043, 0.839, -11.459], [4.888, 2.783, -10.56], [1.871, 7.702, -10.497], [4.73, 5.552, -10.448], [1.678, 5.662, -10.445], [1.347, 2.709, -10.419], [4.629, 0.73, -10.365], [4.419, 7.567, -10.391], [1.504, 0.631, -10.336], [4.723, 3.209, -8.676], [1.594, 8.298, -8.662], [1.598, 5.128, -8.613], [4.707, 8.304, -8.653], [4.696, 10.21, -8.599], [4.732, 5.087, -8.601], [1.572, 3.235, -8.629], [1.558, 10.182, -8.566], [0.012, 5.683, -7.734], [3.164, 5.682, -7.714], [6.272, 0.572, -7.705], [0.01, 7.638, -7.75], [3.133, 0.574, -7.701], [3.155, 2.532, -7.74], [6.28, 2.537, -7.706], [3.143, 7.641, -7.679], [3.145, 0.014, -5.875], [3.145, 8.318, -5.9], [3.148, 5.099, -5.885], [3.147, 3.206, -5.934], [-0.003, 0.001, -5.879], [0.0, 8.303, -5.935], [0.003, 5.112, -5.892], [-0.002, 3.216, -5.919], [1.573, 7.647, -4.994], [1.573, 5.681, -4.994], [1.573, 2.55, -4.994], [1.573, 0.584, -4.994], [4.718, 7.647, -4.994], [4.718, 5.681, -4.994], [4.718, 2.55, -4.994], [4.718, 0.584, -4.994], [4.718, 0.012, -3.178], [4.718, 8.314, -3.178], [4.718, 5.109, -3.178], [4.718, 3.217, -3.178], [1.573, 0.012, -3.178], [1.573, 8.314, -3.178], [1.573, 5.109, -3.178], [1.573, 3.217, -3.178], [3.145, 7.647, -2.27], [3.145, 5.681, -2.27], [3.145, 2.55, -2.27], [3.145, 0.584, -2.27], [0.0, 7.647, -2.27], [0.0, 5.681, -2.27], [0.0, 2.55, -2.27], [0.0, 0.584, -2.27], [0.0, 0.012, -0.454], [0.0, 8.314, -0.454], [0.0, 5.109, -0.454], [0.0, 3.217, -0.454], [3.145, 0.012, -0.454], [3.145, 8.314, -0.454], [3.145, 5.109, -0.454], [3.145, 3.217, -0.454], [4.718, 7.647, 0.454], [4.718, 5.681, 0.454], [4.718, 2.55, 0.454], [4.718, 0.584, 0.454], [1.573, 7.647, 0.454], [1.573, 5.681, 0.454], [1.573, 2.55, 0.454], [1.573, 0.584, 0.454], [1.573, 0.012, 2.27], [1.573, 8.314, 2.27], [1.573, 5.109, 2.27], [1.573, 3.217, 2.27], [4.718, 0.012, 2.27], [4.718, 8.314, 2.27], [4.718, 5.109, 2.27], [4.718, 3.217, 2.27], [0.0, 7.647, 3.178], [0.0, 5.681, 3.178], [0.0, 2.55, 3.178], [0.0, 0.584, 3.178], [3.145, 7.647, 3.178], [3.145, 5.681, 3.178], [3.145, 2.55, 3.178], [3.145, 0.584, 3.178], [3.145, 0.012, 4.994], [3.145, 8.314, 4.994], [3.145, 5.109, 4.994], [3.145, 3.217, 4.994], [0.0, 0.012, 4.994], [0.0, 8.314, 4.994], [0.0, 5.109, 4.994], [0.0, 3.217, 4.994], [1.574, 7.647, 5.891], [1.568, 5.683, 5.912], [1.572, 2.558, 5.899], [1.576, 0.593, 5.893], [4.718, 7.65, 5.899], [4.715, 5.687, 5.911], [4.719, 2.553, 5.89], [4.72, 0.587, 5.898], [1.592, 10.211, 7.679], [4.734, 10.2, 7.688], [4.699, 5.113, 7.711], [1.554, 5.106, 7.714], [4.718, 3.222, 7.719], [1.58, 8.317, 7.724], [1.569, 3.214, 7.744], [4.724, 8.306, 7.745], [0.022, 0.597, 8.578], [3.164, 0.582, 8.595], [3.118, 5.686, 8.631], [6.266, 5.676, 8.643], [3.161, 2.552, 8.623], [0.021, 7.639, 8.624], [6.274, 2.562, 8.631], [3.136, 7.643, 8.631], [0.077, 10.211, 10.335], [3.201, 10.198, 10.369], [3.079, 5.117, 10.424], [6.213, 5.117, 10.442], [3.198, 3.23, 10.448], [0.059, 8.323, 10.464], [3.143, 8.314, 10.489], [6.233, 3.226, 10.5], [4.79, 0.519, 11.238], [1.632, 0.679, 11.245], [1.58, 2.682, 11.281], [4.746, 7.656, 11.307], [4.624, 5.687, 11.333], [1.489, 5.724, 11.354], [4.712, 2.545, 11.577], [1.59, 7.785, 11.573], [5.216, 10.122, 13.059], [2.103, 0.884, 13.138], [1.178, 5.579, 13.298], [4.325, 5.487, 13.33], [2.432, 3.416, 13.532], [5.61, 7.585, 13.608], [4.389, 2.318, 14.527], [1.276, 8.656, 14.546], [0.344, 1.019, 14.635], [3.512, 9.916, 14.639], [5.74, 4.306, 14.874], [2.601, 6.655, 14.916], [1.314, 2.963, 15.801], [4.454, 8.0, 15.837], [0.311, 6.139, 16.179], [3.46, 4.818, 16.189], [2.22, 0.361, 16.563], [5.358, 0.407, 16.563], [0.484, 8.61, 16.854], [3.627, 2.354, 16.841], [5.514, 3.626, 17.695], [2.362, 7.331, 17.712], [1.556, 4.821, 17.7], [4.707, 6.134, 17.705], [0.528, 1.634, 18.056], [3.666, 9.324, 18.071], [5.567, 8.043, 18.941], [2.424, 2.912, 18.925], [4.517, 1.057, 19.233], [1.365, 9.902, 19.233], [0.23, 5.454, 19.632], [3.374, 5.499, 19.644], [4.739, 3.533, 19.992], [1.585, 7.422, 20.028], [3.482, 8.742, 20.746], [0.346, 2.224, 20.744], [5.797, 9.942, 20.831], [2.644, 1.012, 20.827], [4.788, 6.758, 21.14], [1.629, 4.221, 21.183], [3.5, 2.923, 22.009], [0.341, 8.026, 22.102], [2.469, 6.203, 22.284], [5.571, 4.802, 22.281], [4.437, 0.334, 22.791], [1.282, 0.415, 22.796]]}, "structure_relaxed_in_r2scan": {"lattice_angstrom": [[6.291, 0.0, 0.0], [0.0, 10.195, 0.0], [0.816, 4.966, 37.822]], "species": ["P", "P", "Ti", "P", "P", "Ti", "P", "P", "Ti", "Ti", "Ti", "P", "Ti", "N", "Ti", "Ti", "Ga", "Ga", "N", "N", "Ga", "N", "Ga", "N", "N", "N", "Al", "N", "Al", "Al", "N", "Al", "N", "N", "N", "Ga", "N", "Ga", "Ga", "Ga", "Al", "N", "Al", "N", "Al", "N", "Al", "N", "Ga", "N", "Ga", "N", "Ga", "N", "Ga", "N", "Al", "N", "Al", "N", "Al", "N", "Al", "N", "Ga", "N", "Ga", "N", "Ga", "N", "Ga", "N", "Al", "N", "Al", "N", "Al", "N", "Al", "N", "Ga", "N", "Ga", "N", "Ga", "N", "Ga", "N", "Al", "N", "Al", "N", "Al", "N", "Al", "N", "Ga", "N", "Ga", "N", "Ga", "N", "Ga", "N", "Al", "N", "Al", "N", "Al", "N", "Al", "N", "Ga", "N", "Ga", "N", "Ga", "N", "Ga", "N", "Al", "Al", "Al", "Al", "N", "N", "N", "N", "N", "N", "N", "N", "Ga", "Ga", "Ga", "Ga", "Al", "Al", "Al", "Al", "N", "N", "N", "N", "N", "N", "Ga", "Ga", "N", "N", "Ga", "Ga", "Ti", "Ti", "Ti", "Ti", "P", "P", "Ti", "Ti", "P", "P", "P", "P", "Ti", "Ti", "Ti", "Ti", "Ti", "Ti", "P", "P", "Ti", "Ti", "P", "P", "P", "P", "Ti", "Ti", "Ti", "Ti", "Ti", "Ti", "P", "P", "Ti", "Ti", "P", "P", "P", "P", "Ti", "Ti", "Ti", "Ti", "Ti", "Ti"], "cartesian_positions_angstrom": [[4.974, 7.616, -14.857], [1.87, 3.633, -14.776], [0.623, 8.871, -14.011], [6.016, 1.088, -13.894], [2.874, 10.227, -13.805], [3.721, 2.456, -13.622], [5.094, 4.554, -13.475], [2.021, 6.716, -13.5], [3.781, 8.218, -12.885], [0.538, 3.077, -12.813], [3.224, 5.039, -11.681], [6.195, 8.315, -11.715], [0.059, 5.727, -11.588], [3.039, 2.942, -11.6], [6.244, 0.548, -11.482], [3.115, 0.765, -11.439], [4.92, 2.792, -10.627], [1.859, 7.699, -10.504], [4.709, 5.633, -10.417], [1.658, 5.662, -10.443], [1.407, 2.674, -10.438], [4.678, 0.735, -10.333], [4.408, 7.626, -10.383], [1.54, 0.623, -10.329], [4.736, 3.223, -8.695], [1.596, 8.296, -8.639], [1.592, 5.123, -8.63], [4.699, 8.316, -8.614], [4.711, 10.219, -8.597], [4.728, 5.1, -8.612], [1.58, 3.234, -8.624], [1.57, 10.183, -8.58], [0.012, 5.687, -7.722], [3.158, 5.687, -7.704], [6.287, 0.582, -7.692], [0.007, 7.639, -7.756], [3.142, 0.586, -7.69], [3.168, 2.541, -7.766], [6.287, 2.546, -7.732], [3.14, 7.643, -7.677], [3.145, 0.018, -5.888], [3.144, 8.318, -5.883], [3.147, 5.097, -5.899], [3.15, 3.203, -5.926], [-0.002, 0.003, -5.891], [0.001, 8.302, -5.92], [0.002, 5.11, -5.905], [-0.002, 3.213, -5.914], [1.573, 7.647, -4.994], [1.573, 5.681, -4.994], [1.573, 2.55, -4.994], [1.573, 0.584, -4.994], [4.718, 7.647, -4.994], [4.718, 5.681, -4.994], [4.718, 2.55, -4.994], [4.718, 0.584, -4.994], [4.718, 0.012, -3.178], [4.718, 8.314, -3.178], [4.718, 5.109, -3.178], [4.718, 3.217, -3.178], [1.573, 0.012, -3.178], [1.573, 8.314, -3.178], [1.573, 5.109, -3.178], [1.573, 3.217, -3.178], [3.145, 7.647, -2.27], [3.145, 5.681, -2.27], [3.145, 2.55, -2.27], [3.145, 0.584, -2.27], [0.0, 7.647, -2.27], [0.0, 5.681, -2.27], [0.0, 2.55, -2.27], [0.0, 0.584, -2.27], [0.0, 0.012, -0.454], [0.0, 8.314, -0.454], [0.0, 5.109, -0.454], [0.0, 3.217, -0.454], [3.145, 0.012, -0.454], [3.145, 8.314, -0.454], [3.145, 5.109, -0.454], [3.145, 3.217, -0.454], [4.718, 7.647, 0.454], [4.718, 5.681, 0.454], [4.718, 2.55, 0.454], [4.718, 0.584, 0.454], [1.573, 7.647, 0.454], [1.573, 5.681, 0.454], [1.573, 2.55, 0.454], [1.573, 0.584, 0.454], [1.573, 0.012, 2.27], [1.573, 8.314, 2.27], [1.573, 5.109, 2.27], [1.573, 3.217, 2.27], [4.718, 0.012, 2.27], [4.718, 8.314, 2.27], [4.718, 5.109, 2.27], [4.718, 3.217, 2.27], [0.0, 7.647, 3.178], [0.0, 5.681, 3.178], [0.0, 2.55, 3.178], [0.0, 0.584, 3.178], [3.145, 7.647, 3.178], [3.145, 5.681, 3.178], [3.145, 2.55, 3.178], [3.145, 0.584, 3.178], [3.145, 0.012, 4.994], [3.145, 8.314, 4.994], [3.145, 5.109, 4.994], [3.145, 3.217, 4.994], [0.0, 0.012, 4.994], [0.0, 8.314, 4.994], [0.0, 5.109, 4.994], [0.0, 3.217, 4.994], [1.575, 7.646, 5.905], [1.569, 5.684, 5.9], [1.571, 2.557, 5.915], [1.576, 0.594, 5.883], [4.718, 7.649, 5.914], [4.715, 5.688, 5.899], [4.72, 2.552, 5.905], [4.721, 0.588, 5.887], [1.593, 10.216, 7.688], [4.736, 10.203, 7.696], [4.697, 5.116, 7.719], [1.553, 5.109, 7.722], [4.721, 3.223, 7.713], [1.585, 8.319, 7.716], [1.57, 3.215, 7.738], [4.728, 8.307, 7.738], [0.023, 0.605, 8.567], [3.168, 0.591, 8.58], [3.118, 5.695, 8.618], [6.267, 5.683, 8.625], [3.165, 2.555, 8.641], [0.028, 7.641, 8.644], [6.274, 2.566, 8.656], [3.138, 7.649, 8.656], [0.083, 10.216, 10.348], [3.205, 10.208, 10.377], [3.067, 5.127, 10.436], [6.201, 5.126, 10.451], [3.201, 3.242, 10.437], [0.066, 8.331, 10.446], [3.15, 8.325, 10.487], [6.236, 3.235, 10.496], [4.795, 0.538, 11.225], [1.639, 0.693, 11.213], [1.585, 2.693, 11.292], [4.757, 7.676, 11.334], [4.617, 5.704, 11.308], [1.478, 5.738, 11.327], [4.708, 2.554, 11.615], [1.592, 7.809, 11.605], [5.214, 10.143, 13.05], [2.106, 0.872, 13.117], [1.166, 5.599, 13.268], [4.302, 5.464, 13.304], [2.411, 3.437, 13.522], [5.578, 7.578, 13.606], [4.373, 2.352, 14.511], [1.261, 8.636, 14.514], [0.357, 1.027, 14.633], [3.525, 9.916, 14.635], [5.719, 4.319, 14.893], [2.577, 6.648, 14.941], [1.306, 2.958, 15.782], [4.442, 8.007, 15.821], [0.318, 6.135, 16.175], [3.478, 4.827, 16.181], [2.185, 0.37, 16.524], [5.326, 0.407, 16.534], [0.47, 8.628, 16.833], [3.612, 2.339, 16.83], [5.484, 3.633, 17.704], [2.341, 7.331, 17.718], [1.564, 4.819, 17.695], [4.71, 6.145, 17.704], [0.51, 1.65, 18.024], [3.646, 9.322, 18.039], [5.54, 8.04, 18.918], [2.398, 2.927, 18.92], [4.508, 1.053, 19.188], [1.356, 9.912, 19.181], [0.204, 5.452, 19.616], [3.349, 5.517, 19.629], [4.725, 3.554, 19.989], [1.56, 7.414, 20.017], [3.439, 8.75, 20.73], [0.317, 2.216, 20.726], [5.778, 9.937, 20.801], [2.618, 1.017, 20.79], [4.761, 6.773, 21.118], [1.612, 4.222, 21.163], [3.485, 2.91, 21.971], [0.318, 8.028, 22.074], [2.445, 6.189, 22.267], [5.557, 4.827, 22.246], [4.42, 0.329, 22.764], [1.269, 0.451, 22.785]]}}], "notes_on_the_results": {"notes": ["the search could add or remove atoms at the chemical potentials given, as if from a reservoir, and the interface energy includes what that gained; had the two crystals been their only source, with pure elements left over or the alloy's proportions shifted, the same cells would give 1.62 J/m², or less if those elements reacted in turn"]}, "run_times": ["structure search with the learned potential PET-MAD (198 atoms): 1,108 s on 16 vCPUs (AMD EPYC).", "r²SCAN relaxation in our DFT code (198 atoms): 365 s on 16 vCPUs (Intel Xeon).", "r²SCAN single point in our DFT code (198 atoms): 1,898 s on 16 vCPUs (AMD EPYC)."]}